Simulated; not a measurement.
{"formula": "MoS2", "space_group": "P6_3/mmc", "property": "spin–orbit splittings at the band edges", "method": {"name": "r²SCAN with spin–orbit coupling", "program": "dft", "known_error": "In our tests on 11 semiconductors with no atom heavier than tellurium, r²SCAN's split-off energies were typically 5% under the measured ones (in Carrier and Wei, arXiv:cond-mat/0403409), while its gaps are usually too narrow, and its spin splittings have had only one test against measurement (Sakano et al., arXiv:1205.3005)."}, "notes": ["The bands, and so the gap, were made self-consistent with spin–orbit coupling, with no atom moved.", "The crystal has an inversion, which with time reversal keeps every level twofold, so no band's spins are split.", "The remaining notes are on the crystal's structure and ground state.", "A crystal with this formula and space group has been made, but this one began from another, predicted structure, and needn't have the same arrangement of atoms.", "The gap in r²SCAN+rVV10 is typically 20 to 30% too narrow, by our tests."], "values": {"r²SCAN_gap_without_the_coupling_eV": 1.33, "r²SCAN_gap_with_the_coupling_eV": 1.33, "valence_top_at": "Γ", "conduction_bottom_at": "H", "valence_spin_splitting_meV": 0, "valence_spin_splitting_coefficient_α_eV_Å": 0, "conduction_spin_splitting_meV": 0, "conduction_spin_splitting_coefficient_α_eV_Å": 0}, "structure": {"cell": {"a": 3.171, "c": 13.567}, "sites": [["Mo", "2c", "1/3", "2/3", 0.25], ["S", "4e", 0, 0, 0.1353]], "relaxed_in": "r²SCAN+rVV10", "starting_structure": "a calculated one from the Alexandria database"}, "ground_state": {"method": "r²SCAN+rVV10", "program": "dft", "energy_above_hull_meV_per_atom": 24, "magnetic_order": "none"}, "notes_on_the_results": {"notes": ["Without the coupling, neither edge is a threefold level that lies clear of the other bands, so no split-off energy is given.", "The remaining notes are on the crystal's structure and ground state.", "The crystal lies 24 meV per atom above another structure of this formula, a measured one (COD 1531960) in space group P6_3/mmc too but with its atoms arranged differently."]}, "run_times": {"this_property": ["r²SCAN single point, 2 runs (6 atoms): 5 s (98 k-points) and 6 s (432 k-points) on 4 vCPUs (AMD EPYC).", "r²SCAN single point with band energies, 3 runs (6 atoms, 98 k-points): from 4 s (bands at 16 k-points) to 6 s (bands at 67 k-points) on 4 vCPUs (AMD EPYC), summing to 15 s.", "r²SCAN+SOC single point with band energies (6 atoms, 98 k-points, with a search for the band edges over many further k-points): 6 s on 16 vCPUs (AMD EPYC).", "Together these used 3.3 vCPU-minutes."]}}